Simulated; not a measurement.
{"formula": "Ti2Bi", "space_group": "Cmcm", "property": "electric field gradients and quadrupole couplings", "method": {"name": "r²SCAN", "program": "dft", "known_error": "In our tests on 74 crystals, none a known magnet or with a U, 83 quadrupole couplings lay typically 10% from the measured ones, but small ones can be far off, and in four salts with nearly degenerate d orbitals Fe's Mössbauer splittings were mostly 1.6 to 3 times too large."}, "notes": ["The gradients are for atoms at rest. Vzz is the tensor's principal value of largest size. A coupling is the size of eQVzz/h, for the isotope's tabulated quadrupole moment Q (Stone, IAEA, INDC(NDS)-0833, 2021, and for Bi arXiv:2503.19488). A site's number counts its element's sites in the structure's order. The gradients are calculated with harder PAW data than usual, which can change the gradients at elements other than Bi by about a tenth.", "Spin–orbit coupling is left out, which can move the gradients at and beside Bi. In our tests it moved some heavy elements' by next to nothing, and Bi's in Bi₂Se₃ by over half.", "The gradients are those of the magnetic state, whose order, uneven filling of the orbitals or slight distortion can give a site a gradient or an asymmetry that the structure's symmetry forbids. Where it makes a site's atoms differ, the largest is given. An NQR line leaves out the hyperfine field of that order, which would split it.", "The remaining notes are on the crystal's structure and ground state.", "r²SCAN can give a metal moments that are too large, or that the real one lacks, and can choose the wrong order."], "caution": "Some of these results are doubtful; see the notes after them.", "values": {"sites": {"Ti1": {"Vzz_1e21_V_per_m2": -2.48, "asymmetry": 0.96, "isotope": "49Ti", "quadrupole_coupling_size_MHz": 14.8, "highest_NQR_line_MHz": 2.86}, "Ti2": {"Vzz_1e21_V_per_m2": 2.66, "asymmetry": 0.11, "isotope": "49Ti", "quadrupole_coupling_size_MHz": 15.9, "highest_NQR_line_MHz": 3.4}, "Bi": {"Vzz_1e21_V_per_m2": -7.8, "asymmetry": 0.49, "Vzz_axis": "at 25° to its shortest bond (to Ti)", "isotope": "209Bi", "quadrupole_coupling_size_MHz": 79.6, "highest_NQR_line_MHz": 13.0}}}, "structure": {"cell": {"a": 3.725, "b": 13.799, "c": 4.584}, "sites": [["Ti", "4c", 0, 0.0748, 0.25], ["Ti", "4c", 0, 0.7382, 0.25], ["Bi", "4c", 0, 0.399, 0.25]], "relaxed_in": "r²SCAN", "starting_structure": "a calculated one from the Open Quantum Materials Database"}, "ground_state": {"method": "r²SCAN", "program": "dft", "energy_above_hull_meV_per_atom": 72, "magnetic_order": "antiferromagnetic"}, "notes_on_the_results": {"notes": ["By Löwdin's projections, Bi's p orbital along the axis of Vzz holds 1.28 electrons, and the two across it 1.27 each on average. These counts move charge from anions to cations, so they compare only between sites with like neighbours, and to about 0.03 electron. In our tests an imbalance of under 0.2 electron followed the gradient poorly.", "At Ti1 and Ti2, a coarser mesh of k-points may change the gradient by up to a quarter, or by 0.04 × 10²¹ V/m² where it is small.", "Where the asymmetry is near 1, Vzz's sign and axis say little.", "The remaining notes are on the crystal's structure and ground state.", "The crystal lies 72 meV per atom above another structure of this formula, one from the Materials Project in space group I4/mmm.", "In its magnetic order, a distortion strains the crystal by up to 1.0% and shifts atoms by up to 0.01 Å, which is averaged out in the structure that is given."]}, "run_times": {"this_property": ["r²SCAN single point with electric field gradients, 2 runs (12 atoms, spin-polarised, 800 eV cutoff): 2.3 min (384 k-points) and 8.9 min (864 k-points) on 16 vCPUs (Intel Xeon).", "r²SCAN single point (12 atoms, 480 k-points, spin-polarised): 3.2 min on 16 vCPUs (Intel Xeon).", "Together these used 3.8 vCPU-hours."]}}